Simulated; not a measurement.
{"formula": "Sr2TiF7", "space_group": "P2_1/c", "property": "Bader charges", "method": {"name": "r²SCAN+U (U = 1.4 eV on Ti), with Bader's analysis of the density", "program": "our DFT code", "known_error": "In our tests on over 100 crystals, our DFT code's and VASP's mean charges of an element differed by 0.01 e in the median, and by about 0.3 e at most, in perchlorates, where our DFT code's match a calculation with all the electrons."}, "notes": ["A Bader charge is not an oxidation state: in a salt it's usually smaller, and in an alloy it also counts how the atoms share the space.", "Our own script averages the atoms' charges, and gives any maximum of the density on a bond between two like atoms of a non-metal or metalloid to those atoms.", "The remaining notes are on the crystal's structure and ground state.", "In our tests on five chlorides and bromides, the gap in r²SCAN with a U was up to 1.5 eV too narrow. We have tested no fluoride, whose gap may be several eV too narrow.", "r²SCAN+U can choose the wrong magnetic order, or give one to a crystal that really has none.", "A U can give moments to a compound with one d electron that really has none, as it does the metal SrVO₃, and VO₂, whose ions really pair."], "caution": "The crystal's structure or ground state is in some doubt; see the notes after the results.", "structure": {"cell": {"a": 5.4, "b": 12.13, "c": 8.18, "beta": 90.2}, "sites": [["Sr", "4e", 0.235, 0.0613, 0.3233], ["Sr", "4e", 0.2362, 0.721, 0.4464], ["Ti", "4e", 0.2818, 0.1245, 0.7865], ["F", "4e", 0.016, 0.2462, 0.305], ["F", "4e", 0.0171, 0.1042, 0.5932], ["F", "4e", 0.2026, 0.138, 0.023], ["F", "4e", 0.2098, 0.5372, 0.2815], ["F", "4e", 0.3863, 0.573, 0.6247], ["F", "4e", 0.4843, 0.2326, 0.2977], ["F", "4e", 0.4863, 0.1044, 0.5787]], "relaxed_in": "r²SCAN+U (U = 1.4 eV on Ti)", "starting_structure": "a guess, made by putting other elements into another crystal's structure, and relaxing or resizing it with learned potentials"}, "values": {"mean_charges_e": {"Sr": 1.74, "Ti": 2.2, "F": -0.81}, "mean_basin_volumes_Å3": {"Sr": 15.7, "Ti": 8.3, "F": 13.5}}, "ground_state": {"method": "r²SCAN+U", "program": "our DFT code", "energy_above_hull_meV_per_atom": 0, "magnetic_order": "ferromagnetic", "kind_of_order_is_decided_in_this_method": false}, "notes_on_the_results": {"notes": ["The remaining notes are on the crystal's structure and ground state.", "The magnetic order is undecided, since the lowest states are too close to rank with confidence."]}, "run_times": {"this_property": ["Our DFT code, r²SCAN+U single point with Bader charges (40 atoms, 84 k-points, spin-polarised): 70 s on 16 vCPUs (AMD EPYC)."]}}